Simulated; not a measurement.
{"formula": "Zr3Zn4Se", "space_group": "I4/mcm", "property": "orbital make-up of the electronic states", "method": {"name": "r²SCAN, with Löwdin's projections of the states", "program": "our DFT code", "known_error": "In our tests on 61 crystals, our DFT code and VASP agreed within 0.05 eV on a centre and 1 point on a share nine times in ten, but another choice of orbitals often changes a share by 10 to 60% of itself, and typically moves a centre by 0.1 eV, or by 0.3 for an early metal's d and 0.7 for a metal's p."}, "notes": ["Our DFT code projects the states on free atoms' orbitals, made orthogonal by Löwdin's method, and our own script averages over energy, so counts and shares are approximate.", "A shell's centre is the mean energy of the middle 80% of its filled states, over all its element's atoms, and its marks are the means around their 10% and 90% points. Its count includes its share of the bonds, so a formally empty shell has one too.", "In our tests against measurement (in arXiv:1505.05245 and arXiv:2007.11150), r²SCAN put the d states of Zn and Cd 1.6 to 3.2 eV too high.", "Energies are from the Fermi level, and states are counted down to −17 eV. A shell may have gaps between its marks, so its centre is a mean and needn't be a level. Weight in a distant band can pull a mark far out, and the centre too.", "Densities of states are of both spins, and are converged to about 5%, except beside narrow peaks and in dips. Those at the Fermi level are averaged over about 0.1 eV, so beside a steep edge they take in its tail.", "The rest of the states lies in shells that aren't named, such as most elements' outer s, or in no orbital, as between the atoms. Most metals' empty p shells aren't projected on, so their neighbours' counts and shares take in part of that weight.", "These states are calculated without spin–orbit coupling, which would split Se 4p."], "values": {"filled_shells": {"Zr 4d": {"electrons_per_atom": 3.6, "centre_eV": -2.2, "lower_mark_eV": -6.3, "upper_mark_eV": -0.4}, "Zn 3d": {"electrons_per_atom": 9.9, "centre_eV": -7.46, "lower_mark_eV": -7.9, "upper_mark_eV": -7.0}, "Se 4p": {"electrons_per_atom": 4.4, "centre_eV": -5.37, "lower_mark_eV": -6.8, "upper_mark_eV": -3.6}}, "states_at_the_fermi_level_per_eV_per_atom": 0.62, "mean_states_per_eV_per_atom_in_ranges_from_the_fermi_level": {"−1.5 to 0 eV": 0.58, "−0.3 to 0 eV": 0.49, "0 to 0.3 eV": 0.53, "0 to 1.5 eV": 0.49}, "shares_at_the_fermi_level_percent": {"Zr 4d": 75, "Zn 3d": 2, "Se 4p": 1, "the rest": 22}, "states_at_the_fermi_level_per_eV_per_atom_of_its_element": {"Zr 4d": 1.25, "Zn 3d": 0.022, "Se 4p": 0.063}}, "structure": {"cell": {"a": 7.385, "c": 10.302}, "sites": [["Zr", "4a", 0, 0, 0.25], ["Zr", "8h", 0.1579, 0.6579, 0], ["Zn", "16l", 0.1445, 0.6445, 0.3092], ["Se", "4c", 0, 0, 0]], "relaxed_in": "r²SCAN", "starting_structure": "a calculated one from the Open Quantum Materials Database"}, "ground_state": {"method": "r²SCAN", "program": "our DFT code", "energy_above_hull_meV_per_atom": 69, "magnetic_order": "none"}, "notes_on_the_results": {"notes": ["Within 1.5 eV of the Fermi level the density of states, per eV and atom and averaged over about 0.1 eV, is highest (0.86) at +1.40 eV. Within 1.5 eV of the Fermi level it is lowest (0.23) at +0.65 eV."]}, "run_times": {"this_property": ["Our DFT code, r²SCAN single point with density of states (16 atoms, 7×7×7 k-mesh, 13×13×13 k-mesh for the density of states): 29 s on 16 vCPUs (AMD EPYC)."]}}